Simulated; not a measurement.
{"formula": "Zr4Fe2In5", "space_group": "P2/m", "property": "core-level shift in X-ray photoemission", "of": {"line": "In 3d", "reference": "indium, in space group 139"}, "method": {"name": "r²SCAN without spin–orbit coupling, with a core electron lifted to the Fermi level on one atom in a supercell of 44 atoms, and the valence electrons relaxed (ΔSCF). Our own script subtracts the reference crystal's result", "program": "VASP 6.6.1", "known_error": "Our only tests on magnets were ten lines of Fe, Co, Ni, NiO, Co₃Sn₂S₂, CuBi₂O₄ and VN (to which r²SCAN gives moments), of which divalent Cu's lay 1.5 eV below the measured one, and the others from 0.7 below to 0.4 above, while in ionic oxides without moments most lines were about 1 eV too high."}, "notes": ["The sites of In are numbered as the structure lists them, and a value without a site is the mean over its atoms.", "A positive shift is a higher binding energy than the reference's. The initial-state part is from the level's depth in the ground state, and the screening part is positive where the hole is screened less well than in the reference. Satellites, vibrations and surfaces are left out.", "The level's depth is from the crystal's own cell, and the screening part from two runs of the supercell with the same settings, with the hole and without. There the hole's atom is a species of its own, and the others may have softer PAW files.", "The reference was calculated at its measured structure.", "The remaining notes are on the crystal's structure and ground state.", "r²SCAN puts the magnetic metals Cr, Fe and Co too low in energy beside many of their compounds, so one that has been made can seem unstable, most of all where that element is among its competing phases.", "r²SCAN can give a metal moments that are too large, or that the real one lacks, and can choose the wrong order."], "values": {"binding_energy_from_the_fermi_level_eV": 443.56, "binding_energy_shift_eV": -0.34, "initial_state_part_eV": -0.33, "screening_part_eV": -0.01, "binding_energy_from_the_fermi_level_by_site_eV": {"In1": 443.58, "In2": 443.56, "In3": 443.55}, "binding_energy_shift_by_site_eV": {"In1": -0.32, "In2": -0.33, "In3": -0.35}, "initial_state_part_by_site_eV": {"In1": -0.3, "In2": -0.34, "In3": -0.33}, "screening_part_by_site_eV": {"In1": -0.02, "In2": 0.0, "In3": -0.02}, "counted_from": "the Fermi level", "reference_counted_from": "the Fermi level"}, "structure": {"cell": {"a": 7.52, "b": 3.331, "c": 9.073, "beta": 95.14}, "sites": [["Zr", "2m", 0.2946, 0, 0.5626], ["Zr", "2m", 0.317, 0, 0.158], ["Fe", "2n", 0.4265, 0.5, 0.3691], ["In", "1b", 0, 0.5, 0], ["In", "2n", 0.0431, 0.5, 0.3325], ["In", "2n", 0.3439, 0.5, 0.8593]], "relaxed_in": "r²SCAN", "starting_structure": "a calculated one, made by putting other elements into a structure from the Materials Project or the Crystallography Open Database and relaxing it with the learned potential PET-OMat"}, "ground_state": {"method": "r²SCAN", "program": "our DFT code", "energy_above_hull_meV_per_atom": 42, "magnetic_order": "ferromagnetic"}, "notes_on_the_results": {"notes": ["The spins were started in the crystal's ferromagnetic order. The reference, indium, is calculated with no moments allowed, so any shift includes what the moments themselves do."]}, "run_times": {"this_property": ["VASP, r²SCAN ground state with its core levels, 2 runs: 42 s (1 atom, 20×20×20 k-mesh) and 27 min (11 atoms, 400 k-points, spin-polarised) on 16 vCPUs.", "VASP, r²SCAN ΔSCF core-level binding energy from a ground state and a core-hole run, 4 runs: from 4.8 min (27 atoms, 75 k-points) to 28 min (44 atoms, 3×3×3 k-mesh, spin-polarised) on 16 vCPUs, summing to 82 min.", "Together these used 29 vCPU-hours.", "Its runs, timed or not, include those on its reference."]}}